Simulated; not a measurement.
{"formula": "SnTe", "space_group": "Fm-3m", "property": "an insulator's quasiparticle gap, as photoemission measures it", "method": {"name": "G₀W₀, starting from the crystal as relaxed in r²SCAN", "program": "dft", "settings": {"start": "HSE06"}, "as_run": ["G₀W₀ from HSE06, by the DFT code, on the structure that r²SCAN relaxed in the DFT code, with the screening's full dependence on frequency and without spin–orbit coupling or phonons."], "by_quantity": ["band gap, least direct gap: G₀W₀ from HSE06"], "in_general": "One step of many-body perturbation theory corrects a starting functional's band edges for screened exchange and correlation. Excitons, phonons and spin–orbit coupling, which usually lower absorption edges, are left out. Started from r²SCAN it averaged 0.1 eV above 24 simple solids' measured gaps, and started from HSE06 0.3, scattering by 0.2. From r²SCAN, shallow filled d levels left gaps too narrow, by 1.4 eV in CuCl and 0.5 in ZnO, probably partly because our basis is incomplete. The DFT code calculates the quasiparticle levels. Our own scripts extrapolate them in plane waves and k-points, interpolate the corrections onto the crystal's denser bands, and for heavy atoms may estimate spin–orbit coupling from its effect in r²SCAN."}, "notes": ["G₀W₀ from HSE06, by the DFT code, on the structure that r²SCAN relaxed in the DFT code, with the screening's full dependence on frequency and without spin–orbit coupling or phonons."], "caution": "Some of these results are doubtful; see the notes after them.", "structure": {"cell": {"a": 6.37}, "sites": [["Sn", "4a", 0, 0, 0], ["Te", "4b", 0.5, 0.5, 0.5]], "relaxed_in": "r²SCAN", "starting_structure": "a measured one from the Crystallography Open Database"}, "values": {"band_gap_by_G₀W₀_from_HSE06_in_eV": 0.33, "least_direct_gap_by_G₀W₀_from_HSE06_in_eV": 0.33, "excess_of_the_least_direct_gap_over_the_band_gap_by_G₀W₀_from_HSE06_in_eV": 0}, "notes_on_the_results": {"notes": ["Band gap by G₀W₀: 0.33 eV, direct, at L.", "In HSE06, G₀W₀'s two edge states lie 0.24 eV apart. With bare exact exchange in place of HSE06's exchange and correlation they would lie 3.2 eV apart, so screening takes back 2.9 eV. The quasiparticles' weights Z are 0.77 at the top and 0.77 at the bottom.", "Convergence: 216 k-points, with the screening and the empty bands cut off at 100 eV, give an unconverged 0.17 eV. Extrapolating the mesh, from 64 and 216 points, changes that by +0.02 eV. Extrapolating the basis, by runs with harder PAW files and cutoffs of up to 600 eV on a coarser mesh, changes it by +0.13 eV. The numerical error is about ±0.10 eV, mostly from carrying the basis's effect from the coarser mesh to the edge states.", "So narrow a gap in HSE06 screens too strongly, and one step of GW from it is unreliable. Spin–orbit coupling on Sn and Te can narrow the gap by tenths of an eV or more where their p or d states form a band edge, above all a degenerate one. It leaves r²SCAN with a least direct gap of 0.10 eV, too narrow to rule out an inversion of the bands, so its effect isn't estimated."], "on_the_method": {"caveats": ["So narrow a gap in HSE06 screens too strongly, and one step of GW from it is unreliable. Spin–orbit coupling on Sn and Te can narrow the gap by tenths of an eV or more where their p or d states form a band edge, above all a degenerate one. It leaves r²SCAN with a least direct gap of 0.10 eV, too narrow to rule out an inversion of the bands, so its effect isn't estimated.", "The numerical error is about ±0.10 eV, mostly from carrying the basis's effect from the coarser mesh to the edge states."], "uncertainty_of_the_calculation": {"band gap": "0.1 eV"}}}, "run_times": {"this_calculation": ["HSE06 ground state for G₀W₀, with its SCF unconverged (2 atoms, 4×4×4 k-mesh): 6 s on 4 vCPUs (Intel Xeon).", "G₀W₀@HSE06 quasiparticle energies with their ground state, 3 runs (2 atoms, 162 bands, 100 eV screening cutoff): from 14 s (2×2×2 k-mesh) to 2.0 min (6×6×6 k-mesh) on 4 vCPUs (Intel Xeon), summing to 2.9 min.", "G₀W₀@HSE06 quasiparticle energies with their ground state, 3 runs (2 atoms, 2×2×2 k-mesh): from 40 s (634 bands, 260 eV screening cutoff) to 19 min (2,175 bands, 600 eV screening cutoff) on 16 vCPUs (Intel Xeon), summing to 21 min.", "r²SCAN single point with band energies, 2 runs (2 atoms): 1 s (7×7×7 k-mesh, bands at 13 k-points) and 2 s (6×6×6 k-mesh, bands at 6 k-points) on 4 vCPUs (Intel Xeon).", "r²SCAN+SOC single point with band energies, 2 runs (2 atoms, 6×6×6 k-mesh): 7 s (bands at 6 k-points) and 11 s (with a search for the band edges over many further k-points) on 4 vCPUs (Intel Xeon).", "Together these used 5.9 vCPU-hours."]}}